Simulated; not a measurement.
{"formula": "Na2TlCeSe4", "space_group": "P2/m", "property": "magnetic ground state among collinear orders", "method": {"name": "r²SCAN+rVV10", "program": "dft", "known_error": "On compounds of Ce, Yb and the actinides in our tests, it told rightly whether a magnet has a net moment or is an antiferromagnet in 29 of 41, and gave moments to 30 of 43 that have no magnetic order. Its competing phases and elements may have used any of our builds. Put on one zero, their energies agreed within 0.13 meV per atom in nine of ten, but about one magnetic run in fifty ended in another state."}, "notes": ["The moments are spins alone, and a site's is that within a sphere whose radius is about 0.4 of its atom's shortest bond.", "The values with spin–orbit coupling rest on a further run, with no atom moved and the spins started along c. All the others leave it out. A small change in Ce's spin doesn't show that the coupling matters little.", "The polarisation is averaged over about 0.1 eV.", "r²SCAN leaves the 4f electron of trivalent Ce at the Fermi level, which can make an insulator a metal. A partly filled 4f shell has several states in r²SCAN, and a calculation can end in one that is up to 0.1 eV per atom above the lowest.", "r²SCAN+rVV10 can give a metal moments that are too large, or that the real one lacks, and can choose the wrong order.", "The moment on Ce is the spin alone, without the orbital moment, which opposes the spin and is usually larger."], "caution": "Some of these results are doubtful; see the notes after them.", "values": {"magnetic_order": "ferromagnetic", "kind_of_order_is_decided_in_this_method": false, "net_moment_μB_per_formula_unit": 0.69, "magnetisation_T": 0.038, "site_moments_μB": {"Ce": 0.74}, "spin_polarisation_at_fermi_level_percent": 83, "with_spin_orbit": {"sizes_of_spin_moments_μB": {"Ce": 0.75}, "net_spin_moment_μB_per_formula_unit": 0.73}, "without_it_on_the_same_k_points": {"sizes_of_spin_moments_μB": {"Ce": 0.77}, "net_spin_moment_μB_per_formula_unit": 0.74}, "list_of_orders": [{"order": "spins opposed in none of the Ce–Ce pairs at 4.16 Å, none at 7.23 Å and all at 7.37 Å", "energy_meV_per_magnetic_atom": -0.3}, {"order": "spins opposed in none of the Ce–Ce pairs at 4.16 Å, all at 7.23 Å and all at 7.37 Å", "energy_meV_per_magnetic_atom": -0.2}, {"order": "spins opposed in none of the Ce–Ce pairs at 4.16 Å, all at 7.23 Å and none at 7.37 Å", "energy_meV_per_magnetic_atom": -0.1}, {"order": "parallel spins", "energy_meV_per_magnetic_atom": 0}, {"order": "spins opposed in all of the Ce–Ce pairs at 4.16 Å, none at 7.23 Å and none at 7.37 Å", "energy_meV_per_magnetic_atom": 2.0}]}, "structure": {"cell": {"a": 7.374, "b": 4.165, "c": 7.229, "beta": 109.72}, "sites": [["Na", "1a", 0, 0, 0], ["Na", "1f", 0, 0.5, 0.5], ["Tl", "1e", 0.5, 0.5, 0], ["Ce", "1g", 0.5, 0, 0.5], ["Se", "2m", 0.2642, 0, 0.7586], ["Se", "2n", 0.2568, 0.5, 0.258]], "relaxed_in": "r²SCAN+rVV10", "starting_structure": "a calculated one from the Alexandria database"}, "ground_state": {"method": "r²SCAN+rVV10", "program": "dft", "energy_above_hull_meV_per_atom": 46}, "notes_on_the_results": {"notes": ["By their coarse meshes of k-points, the list's energies can be several meV off.", "The magnetic order is undecided, since the lowest states are too close to rank with confidence. One of them has opposed spins and no net moment, and the values are for another.", "No state is clearly lower than this one, of those found from nine collinear starts. The list's distances and energies, per Ce, are from rougher runs with fewer k-points, on the structure relaxed from parallel spins. With the full k-points, and relaxed only where that promised a gain, the best other state lies 0.2 meV per Ce lower. That is so slight that parallel spins are shown by convention. The list leaves out further states, from +2.2 up."]}}